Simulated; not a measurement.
{"formula": "Li2Al2Te3Se", "space_group": "C2", "property": "refractive index and optical absorption", "method": {"name": "r²SCAN+rVV10 by independent particles, moved to HSE06's gap, without excitons, local fields, phonons or spin–orbit coupling", "program": "dft", "known_error": "In our tests on 54 crystals with direct gaps over 1.2 eV, it missed the refractive index measured below the gap by 3% on average, while Abbe numbers were about a quarter too high, and absorption near the edge was often only half the measured."}, "notes": ["If p, d or f levels of Te form a band edge, spin–orbit coupling mixes them, which can brighten a weak or forbidden transition, though not one that parity forbids, and can shrink the spread between polarisations.", "The onsets share the error of HSE06's gap. In our tests on 150 semiconductors to which it gave 1 to 4 eV, HSE06 missed the measured gap by 0.3 eV on average, and was up to about 1 eV too narrow in ionic ones.", "The remaining notes are on the crystal's structure and ground state.", "The gap in r²SCAN+rVV10 is typically 20 to 30% too narrow, by our tests.", "With spin–orbit coupling a gap in r²SCAN+rVV10 is usually too narrow, so it needn't be nearer the real one than the gap without."], "caution": "Some of these results are doubtful; see the notes after them.", "structure": {"cell": {"a": 12.931, "b": 6.276, "c": 6.175, "beta": 117.28}, "sites": [["Li", "4c", 0.1144, 0, 0.8474], ["Al", "4c", 0.1215, 0.5286, 0.3821], ["Te", "2a", 0, 0.291, 0], ["Te", "4c", 0.2498, 0.2726, 0.7392], ["Se", "2b", 0, 0.7406, 0.5]], "relaxed_in": "r²SCAN+rVV10", "starting_structure": "a calculated one from the Open Quantum Materials Database"}, "values": {"refractive_index_at_long_wavelengths": 2.36, "electronic_permittivity": 5.58, "refractive_index_at_589_nm": 2.5, "refractive_index_at_589_nm_by_polarisation": {"along b": 2.49, "at 26° from c": 2.49, "at 54° from a": 2.53}, "birefringence_at_long_wavelengths": 0.024, "birefringence_at_589_nm": 0.036, "abbe_number": 13, "onset_of_direct_absorption_at_1_per_μm_eV": 3.71, "onset_above_band_gap_eV": 0.58, "onset_of_direct_absorption_at_10_per_μm_eV": 3.9, "direct_absorption_at_589_nm_per_μm": 0, "efficiency_of_an_ideal_solar_cell_0.5_μm_thick_by_direct_absorption_percent": 0.9}, "ground_state": {"method": "r²SCAN+rVV10", "program": "dft", "energy_above_hull_meV_per_atom": 8, "magnetic_order": "none"}, "notes_on_the_results": {"notes": ["Every transition is moved up by 0.41 eV, which makes the least direct gap 3.13 eV, as in HSE06. That is also its band gap.", "The transition across r²SCAN+rVV10's least direct gap, at Γ, is weak: its Kane energy 2|p|²/m is 0.36 eV, as a mean over polarisations. The first transition at that point whose mean Kane energy is 1 eV or more lies 0.57 eV higher.", "Direct absorption that is under 1 per μm, but can still matter in a thick piece, begins at the least direct gap of 3.13 eV.", "Some polarisation reaches 1 per μm at 3.67 eV, and at 3.80 eV all of them do, a spread of 0.13 eV. The first polarisation lies at 8° from a and the last along b, 90° apart.", "Up to 10 eV, the mean ε₂, smoothed by 0.1 eV, has a peak of 12 at 5.9 eV.", "Sunlight (AM1.5G) offers 1.3 mA/cm² above the band gap of 3.13 eV, of which a film 500 nm thick on a mirror, with no reflection at its front, absorbs 0.4. With only the radiative loss of a perfect absorber with that gap, a film's efficiency would be 0.9%.", "Spin–orbit coupling, which is left out, narrows the least direct gap by 0.20 eV, and may move the onsets by as much."]}, "run_times": {"this_property": ["HSE06 single point with band energies (8 atoms, 50 k-points, bands at 7 k-points): 20 s on 16 vCPUs (Intel Xeon).", "r²SCAN+rVV10 single point with independent-particle optics (8 atoms, 75 k-points, 79 bands, k·p interpolation between the k-points): 85 s on 4 vCPUs (Intel Xeon).", "r²SCAN+rVV10 single point with independent-particle optics (8 atoms, 75 k-points, 1 k-point for the optics, 18 empty bands): 56 s on 4 vCPUs (Intel Xeon).", "Together these used 15 vCPU-minutes."]}}